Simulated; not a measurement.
{"formula": "Co3Ir", "space_group": "Pmmm", "property": "Mössbauer parameters", "of": {"nucleus": "193Ir"}, "method": {"name": "r²SCAN", "program": "dft", "known_error": "These runs use the DFT code's usual PAW data, as the ground state did."}, "notes": ["The hyperfine field rests on the calculated magnetic order, leaves out its orbital and dipolar parts, which can be as large, and isn't given as a value. It has hardly been tested at this nucleus, and may be several times off.", "Spin–orbit coupling is left out, which can move the gradients at and beside Ir. In our tests it moved some heavy elements' by next to nothing, and Bi's in Bi₂Se₃ by over half.", "The gradients are those of the magnetic state, whose order, uneven filling of the orbitals or slight distortion can give a site a gradient or an asymmetry that the structure's symmetry forbids.", "Where the asymmetry is near 1, the signs and Vzz's axis say little.", "The remaining notes are on the crystal's structure and ground state.", "r²SCAN puts the magnetic metals Cr, Fe and Co too low in energy beside many of their compounds, so one that has been made can seem unstable, most of all where that element is among its competing phases.", "The magnetic orders were compared without spin–orbit coupling, which is strong on Ir, and can change which is lowest.", "r²SCAN can give a metal moments that are too large, or that the real one lacks, and can choose the wrong order."], "caution": "The crystal's structure or ground state is in some doubt; see the notes after the results.", "values": {"sites": {"Ir": {"isomer_shift_mm_per_s": 0.66, "quadrupole_splitting_mm_per_s": -1.76, "Vzz_1e21_V_per_m2": -10.3, "asymmetry": 0.81, "Vzz_axis": "along a (towards a neighbouring Ir)", "contact_hyperfine_field_T": null}}}, "structure": {"cell": {"a": 2.632, "b": 3.532, "c": 5.17}, "sites": [["Co", "1a", 0, 0, 0], ["Co", "2t", 0.5, 0.5, 0.2372], ["Ir", "1c", 0, 0, 0.5]], "relaxed_in": "r²SCAN", "starting_structure": "a calculated one from the Alexandria database"}, "ground_state": {"method": "r²SCAN", "program": "dft", "energy_above_hull_meV_per_atom": 45, "magnetic_order": "ferromagnetic"}, "notes_on_the_results": {"notes": ["The parameters are for atoms at rest. Velocities are for the γ ray of 73 keV. The splitting has the sign of eQVzz, for the ground level's tabulated quadrupole moment Q of +751 mb (Stone, IAEA, INDC(NDS)-0833, 2021).", "At Ir the calculation gives a contact hyperfine field of −66.2 T, counted as positive along the crystal's net spin moment.", "By Löwdin's projections in the DFT code, Ir's d orbitals hold 8.11 electrons, and dxy + dx²−y² − (dxz + dyz)/2 − dz² is +0.09, with z along the axis of Vzz. These counts move charge from anions to cations, so they compare only between sites with like neighbours, and to about 0.03 electron. A positive imbalance makes Vzz more positive, but uneven p orbitals, which aren't counted, often outweigh it.", "The isomer shift is against Ir metal, from the density at the nucleus by a straight line that is fitted to the measured shifts of 7 sites. So few sites make the known error itself unsure, and five of them are complex ions, which we calculated in salts of our own choice.", "The remaining notes are on the crystal's structure and ground state.", "Another structure of this formula, one built by analogy with a form of Mn₃Ir, in space group P6_3/mmc, lies 29 meV per atom below the crystal."]}, "run_times": {"this_property": ["r²SCAN single point with electric field gradients (4 atoms, 20,700 k-points, spin-polarised): 3.9 min on 16 vCPUs (Intel Xeon).", "r²SCAN single point with electric field gradients on a coarser k-mesh as a check (4 atoms, 7,744 k-points, spin-polarised): 86 s on 16 vCPUs (Intel Xeon).", "r²SCAN single point (4 atoms, 4,500 k-points, spin-polarised): 39 s on 16 vCPUs (AMD EPYC).", "Together these used 95 vCPU-minutes."]}}